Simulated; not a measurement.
{"material": "RuSb on AlGaN₂(000-1)", "family": "contacts to nitride semiconductors", "design": {"semiconductor": "AlGaN2", "face": "(000-1)", "contact": "RuSb"}, "name": "RuSb on AlGaN₂(000-1)", "semiconductor": "AlGaN2", "semiconductor_face": "(000-1)", "contact": "RuSb", "contact_structure": "relaxed from COD 9009912", "contact_space_group": "Pnma", "spin": "none, so any magnetic order is left out", "terminating_element": null, "segregated_element": null, "method": "Periodic cells of alternating semiconductor and contact, each with two interfaces and its own orientation of the contact, which takes the strain. The learned potential PET-MAD chose each cell's endings and arrangement. Our DFT code then relaxed all but the semiconductor's middle in r²SCAN (PAW, 480 eV). A barrier joins r²SCAN's Fermi level to the bulk's HSE06 band edges through the electrostatic potential in that middle, with spin–orbit coupling in the valence edge. It is the named face's, and the interface energy is the mean of that face's and the opposite one's. The interface energy is against the bulk semiconductor and the strained contact, whose strain energy is the learned potential's, at the chemical potentials given, which are in the middle of any range that is left free, and against the pure element for any added atoms. That with no reservoir has each cell at the potentials that favour it least, of those that the two crystals allow with the difference between the two mixed elements held as given. A relaxation has settled once its forces are under 0.12 eV/Å and the next step promises under 0.03 eV, or once they are under 0.35 eV/Å and two steps have gained under 0.03 eV.", "check_against_measurements": {"summary": "This method failed its comparison with measurements on such contacts. Against published electron barriers of 13 contacts on GaN and AlN, it was 1.16 eV off (root mean square), though studies of n-type and p-type layers differ by more than that among themselves. Within one study, the difference between two contacts was 1.00 eV off, which is worse than the 0.42 eV of predicting none. AlGaN₂, BN, most compounds and interface energies are unchecked. That comparison came before the search was made to favour stoichiometric faces, and a rerun of most of its cases was still worse than predicting none. The calculated gaps of GaN and AlN are 3.15 and 5.61 eV, against a measured 3.43 (Liu et al., MRS Proceedings) and 6.02 (Physical Review B 82, 075208, 2010). So these values are this method's, and aren't known to be a real contact's.", "properties": {}}, "notes": ["with one cell, the barrier is that of the arrangement found, and another search could give a different one", "across this face the ordered alloy is a stack of pure planes, and each face is tried with only three of its four endings, so which parent compound's layer the contact meets, and a surplus of up to a plane, needn't be a preference", "on this polar face the barrier is rough, as the potential's slope in the semiconductor's middle is followed in a straight line to the face", "every interface is clean and at 0 K; the search lets the outer 3 to 4 Å of each crystal mix, which for a reactive metal can take up most or all of the contact, as that may be only 11 Å thick", "the search is short and can miss the lowest arrangement, and the barriers have no image lowering or band bending", "the k-mesh is shifted to leave out the zone's centre, so states at a band's very edge aren't sampled; a negative barrier means that the Fermi level lies in the band, and its size is rough", "VASP supplied the band edges' small steps from the k-mesh to the true extrema, and the spin–orbit shift", "the two mixed elements' chemical potentials differ as the energies of formation of AlN and GaN do, or as nearly as the contact allows", "in choosing the cells, any more or less N than a stoichiometric face has was priced at whichever end of the semiconductor's range of chemical potentials favours it least", "AlGaN₂ is an ordered crystal, which stands for the alloy with equal parts", "the search could add or remove outer atoms, so the element that meets the contact needn't be the one that usually ends this face"], "electron_barrier_eV": 2.64, "hole_barrier_eV": 1.55, "hse06_band_gap_eV": 4.18, "interface_energy_J_per_m2": 2.14, "interface_energy_with_no_reservoir_J_per_m2": 2.24, "values_are": "means over the cells", "cells_without_a_result": 0, "barrier_standard_error_eV": 0.27, "barrier_standard_error_is": "from the 0.27 eV by which such a contact's cells usually scatter", "chemical_potentials_against_the_elements_eV": {"Al": -2.6, "Ga": -0.65, "N": -0.65, "Ru": -0.15, "Sb": -0.15}, "cells": [{"contact_face": "(100)", "contact_strains_percent": [-4.7, -4.9], "area_angstrom2": 68.5, "formula": "Al40Ga32N72Ru30Sb36", "electron_barrier_eV": 2.64, "hole_barrier_eV": 1.55, "interface_energy_J_per_m2": 2.14, "rough_electron_barrier_at_the_opposite_face_eV": 0.22, "k_mesh": [4, 4, 1], "largest_force_eV_per_angstrom": 0.065, "relaxation_settled": true, "thickest_mixed_layer_angstrom": 0.0, "contact_atoms": 66, "contact_atoms_over_3.6_angstrom_from_the_semiconductors": 54, "structure_from_the_learned_potential": {"lattice_angstrom": [[6.291, 0.0, 0.0], [0.0, 10.896, 0.0], [-1.783, -2.608, 41.378]], "species": ["Sb", "Sb", "Sb", "Ru", "Ru", "Ru", "Ru", "Ru", "Ru", "Sb", "Sb", "Sb", "Sb", "Sb", "Sb", "Al", "Al", "Al", "Al", "Al", "Al", "N", "N", "N", "N", "N", "N", "N", "N", "Al", "Al", "Ga", "Ga", "Ga", "Ga", "Ga", "Ga", "Ga", "Ga", "N", "N", "N", "N", "N", "N", "N", "N", "Al", "Al", "Al", "Al", "Al", "Al", "Al", "Al", "N", "N", "N", "N", "N", "N", "N", "N", "Ga", "Ga", "Ga", "Ga", "Ga", "Ga", "Ga", "Ga", "N", "N", "N", "N", "N", "N", "N", "N", "Al", "Al", "Al", "Al", "Al", "Al", "Al", "Al", "N", "N", "N", "N", "N", "N", "N", "N", "Ga", "Ga", "Ga", "Ga", "Ga", "Ga", "Ga", "Ga", "N", "N", "N", "N", "N", "N", "N", "N", "Al", "Al", "Al", "Al", "Al", "Al", "Al", "Al", "N", "N", "N", "N", "N", "N", "N", "N", "Ga", "Ga", "Ga", "Ga", "Ga", "Ga", "Ga", "Ga", "N", "N", "N", "N", "N", "N", "N", "N", "Al", "Al", "Al", "Al", "Al", "Al", "Al", "Al", "N", "N", "N", "N", "N", "N", "N", "N", "Sb", "Sb", "Sb", "Sb", "Sb", "Sb", "Ru", "Ru", "Ru", "Ru", "Ru", "Ru", "Sb", "Sb", "Sb", "Sb", "Sb", "Sb", "Ru", "Ru", "Ru", "Ru", "Ru", "Ru", "Sb", "Sb", "Sb", "Sb", "Sb", "Sb", "Ru", "Ru", "Ru", "Ru", "Ru", "Ru", "Sb", "Sb", "Sb", "Sb", "Sb", "Sb", "Ru", "Ru", "Ru", "Ru", "Ru", "Ru", "Sb", "Sb", "Sb"], "cartesian_positions_angstrom": [[1.15, 9.066, -16.099], [1.124, 5.479, -15.915], [1.14, 1.76, -15.807], [3.559, 1.772, -14.749], [3.478, 8.869, -14.862], [6.022, 3.653, -14.678], [5.984, 7.394, -14.744], [3.488, 5.656, -14.685], [6.019, 10.699, -14.574], [2.139, 3.607, -13.387], [2.275, 10.777, -13.402], [1.978, 7.387, -13.328], [5.431, 5.489, -13.002], [5.364, 1.845, -12.966], [5.096, 8.949, -12.918], [1.613, 2.792, -10.569], [3.072, -0.022, -10.552], [1.613, 8.12, -10.518], [6.24, 5.449, -10.433], [4.767, 2.659, -10.437], [4.738, 8.221, -10.378], [1.549, 0.962, -9.985], [0.024, 3.63, -9.943], [3.207, 3.621, -9.935], [3.125, 9.08, -9.929], [1.559, 6.315, -9.932], [4.657, 0.845, -9.894], [0.069, 9.077, -9.9], [4.702, 6.402, -9.86], [6.272, 10.905, -10.319], [3.166, 5.444, -10.328], [0.013, 3.626, -7.924], [3.133, 9.086, -7.916], [1.576, 0.93, -7.93], [1.564, 6.347, -7.895], [4.691, 0.886, -7.888], [3.162, 3.62, -7.903], [0.029, 9.074, -7.882], [4.716, 6.371, -7.857], [0.006, 0.007, -7.311], [3.142, 5.44, -7.294], [4.734, 2.712, -7.301], [4.72, 8.196, -7.29], [1.583, 2.731, -7.295], [6.286, 5.439, -7.289], [3.118, 10.892, -7.285], [1.586, 8.155, -7.278], [6.292, 5.443, -5.363], [1.579, 8.168, -5.358], [0.004, 0.004, -5.373], [1.576, 2.724, -5.368], [3.145, 5.444, -5.364], [4.719, 8.181, -5.363], [3.138, 10.894, -5.363], [4.725, 2.721, -5.371], [4.718, 6.358, -4.836], [0.004, 9.082, -4.834], [4.717, 0.904, -4.837], [0.002, 3.629, -4.83], [1.573, 6.351, -4.828], [3.145, 9.08, -4.825], [1.57, 0.91, -4.829], [3.15, 3.628, -4.833], [4.718, 6.356, -2.846], [0.0, 9.08, -2.846], [4.718, 0.908, -2.846], [0.0, 3.632, -2.846], [1.573, 6.356, -2.846], [3.145, 9.08, -2.846], [1.573, 0.908, -2.846], [3.145, 3.632, -2.846], [6.291, 5.448, -2.178], [1.573, 8.172, -2.178], [0.0, 0.0, -2.178], [1.573, 2.724, -2.178], [3.145, 5.448, -2.178], [4.718, 8.172, -2.178], [3.145, 10.896, -2.178], [4.718, 2.724, -2.178], [6.291, 5.448, -0.286], [1.573, 8.172, -0.286], [0.0, 0.0, -0.286], [1.573, 2.724, -0.286], [3.145, 5.448, -0.286], [4.718, 8.172, -0.286], [3.145, 10.896, -0.286], [4.718, 2.724, -0.286], [4.718, 6.356, 0.286], [0.0, 9.08, 0.286], [4.718, 0.908, 0.286], [0.0, 3.632, 0.286], [1.573, 6.356, 0.286], [3.145, 9.08, 0.286], [1.573, 0.908, 0.286], [3.145, 3.632, 0.286], [4.718, 6.356, 2.252], [0.0, 9.08, 2.252], [4.718, 0.908, 2.252], [0.0, 3.632, 2.252], [1.573, 6.356, 2.252], [3.145, 9.08, 2.252], [1.573, 0.908, 2.252], [3.145, 3.632, 2.252], [6.291, 5.448, 2.919], [1.573, 8.172, 2.919], [0.0, 0.0, 2.919], [1.573, 2.724, 2.919], [3.145, 5.448, 2.919], [4.718, 8.172, 2.919], [3.145, 10.896, 2.919], [4.718, 2.724, 2.919], [6.298, 5.443, 4.808], [1.57, 8.171, 4.816], [-0.003, 0.006, 4.817], [1.572, 2.722, 4.811], [3.147, 5.448, 4.814], [4.721, 8.176, 4.803], [3.151, 10.899, 4.819], [4.716, 2.717, 4.817], [4.728, 6.359, 5.368], [-0.006, 9.087, 5.385], [4.718, 0.909, 5.416], [-0.002, 3.625, 5.393], [1.573, 6.351, 5.386], [3.148, 9.077, 5.378], [1.574, 0.91, 5.393], [3.141, 3.627, 5.388], [4.754, 6.366, 7.313], [3.143, 9.068, 7.331], [1.574, 0.904, 7.354], [3.141, 3.629, 7.346], [6.276, 9.109, 7.345], [6.272, 3.616, 7.352], [1.575, 6.345, 7.352], [4.721, 0.91, 7.407], [1.553, 8.18, 7.95], [6.289, 5.424, 8.009], [3.192, 5.459, 7.953], [0.024, 0.013, 8.049], [1.564, 2.722, 8.054], [3.13, 10.868, 8.016], [4.714, 8.168, 8.033], [4.694, 2.743, 8.044], [1.477, 8.131, 9.815], [3.196, 5.544, 9.81], [0.065, 5.409, 9.907], [1.52, 2.739, 9.937], [3.208, 10.886, 9.895], [4.771, 8.184, 9.933], [6.255, 10.901, 9.975], [4.698, 2.683, 9.954], [1.619, 6.341, 10.304], [4.703, 0.902, 10.397], [6.28, 9.107, 10.495], [6.236, 3.591, 10.581], [3.095, 9.001, 10.461], [3.087, 3.734, 10.476], [1.647, 0.922, 10.57], [4.829, 6.371, 10.552], [2.595, 8.404, 12.4], [2.565, 4.5, 12.362], [2.284, 0.999, 12.598], [5.579, 6.451, 12.683], [5.628, 9.97, 13.102], [5.675, 2.976, 12.983], [1.752, 6.436, 13.889], [1.762, 9.966, 14.196], [1.753, 2.963, 14.17], [4.255, 8.009, 14.242], [4.246, 4.864, 14.214], [4.286, 1.045, 14.225], [0.288, 4.763, 15.435], [0.314, 8.125, 15.433], [0.418, 1.022, 15.44], [3.595, 9.995, 16.098], [3.562, 2.924, 16.106], [3.299, 6.433, 16.139], [1.095, 9.942, 17.194], [1.084, 2.978, 17.222], [1.013, 6.428, 17.388], [4.914, 1.025, 17.295], [4.862, 4.805, 17.432], [4.869, 8.079, 17.415], [2.445, 1.008, 18.348], [2.474, 4.641, 18.66], [2.475, 8.255, 18.608], [5.627, 10.087, 19.091], [5.622, 2.807, 19.149], [5.581, 6.454, 19.416], [1.722, 10.236, 20.31], [1.732, 2.641, 20.345], [1.772, 6.479, 20.46], [4.185, 0.961, 20.396], [4.239, 4.505, 20.539], [4.224, 8.429, 20.522], [0.213, 0.971, 21.636], [0.427, 4.557, 21.643], [0.371, 8.376, 21.627], [3.393, 10.143, 22.336], [3.464, 2.713, 22.328], [3.602, 6.493, 22.327], [1.049, 10.16, 23.524], [1.046, 2.662, 23.486], [1.109, 6.534, 23.397], [4.852, 0.932, 23.663], [4.905, 4.546, 23.531], [4.896, 8.43, 23.614], [2.452, 1.03, 24.87], [2.442, 4.599, 24.591], [2.481, 8.264, 24.794]]}, "structure_relaxed_in_r2scan": {"lattice_angstrom": [[6.291, 0.0, 0.0], [0.0, 10.896, 0.0], [-1.84, -2.573, 41.345]], "species": ["Sb", "Sb", "Sb", "Ru", "Ru", "Ru", "Ru", "Ru", "Ru", "Sb", "Sb", "Sb", "Sb", "Sb", "Sb", "Al", "Al", "Al", "Al", "Al", "Al", "N", "N", "N", "N", "N", "N", "N", "N", "Al", "Al", "Ga", "Ga", "Ga", "Ga", "Ga", "Ga", "Ga", "Ga", "N", "N", "N", "N", "N", "N", "N", "N", "Al", "Al", "Al", "Al", "Al", "Al", "Al", "Al", "N", "N", "N", "N", "N", "N", "N", "N", "Ga", "Ga", "Ga", "Ga", "Ga", "Ga", "Ga", "Ga", "N", "N", "N", "N", "N", "N", "N", "N", "Al", "Al", "Al", "Al", "Al", "Al", "Al", "Al", "N", "N", "N", "N", "N", "N", "N", "N", "Ga", "Ga", "Ga", "Ga", "Ga", "Ga", "Ga", "Ga", "N", "N", "N", "N", "N", "N", "N", "N", "Al", "Al", "Al", "Al", "Al", "Al", "Al", "Al", "N", "N", "N", "N", "N", "N", "N", "N", "Ga", "Ga", "Ga", "Ga", "Ga", "Ga", "Ga", "Ga", "N", "N", "N", "N", "N", "N", "N", "N", "Al", "Al", "Al", "Al", "Al", "Al", "Al", "Al", "N", "N", "N", "N", "N", "N", "N", "N", "Sb", "Sb", "Sb", "Sb", "Sb", "Sb", "Ru", "Ru", "Ru", "Ru", "Ru", "Ru", "Sb", "Sb", "Sb", "Sb", "Sb", "Sb", "Ru", "Ru", "Ru", "Ru", "Ru", "Ru", "Sb", "Sb", "Sb", "Sb", "Sb", "Sb", "Ru", "Ru", "Ru", "Ru", "Ru", "Ru", "Sb", "Sb", "Sb", "Sb", "Sb", "Sb", "Ru", "Ru", "Ru", "Ru", "Ru", "Ru", "Sb", "Sb", "Sb"], "cartesian_positions_angstrom": [[1.069, 9.062, -16.046], [1.095, 5.431, -15.789], [1.11, 1.735, -15.804], [3.5, 1.571, -14.685], [3.426, 9.103, -14.837], [5.996, 3.57, -14.644], [5.932, 7.347, -14.669], [3.433, 5.521, -14.514], [5.982, 10.751, -14.511], [2.106, 3.473, -13.335], [2.122, 10.754, -13.252], [1.985, 7.434, -13.332], [5.47, 5.423, -12.965], [5.298, 1.844, -12.909], [5.04, 8.952, -12.913], [1.605, 2.788, -10.59], [3.054, -0.032, -10.544], [1.619, 8.131, -10.582], [6.256, 5.44, -10.431], [4.762, 2.665, -10.419], [4.728, 8.232, -10.385], [1.54, 0.966, -9.942], [0.021, 3.627, -9.898], [3.2, 3.637, -9.927], [3.122, 9.077, -9.888], [1.576, 6.319, -9.937], [4.658, 0.838, -9.883], [0.068, 9.088, -9.909], [4.703, 6.403, -9.874], [6.273, 10.912, -10.445], [3.175, 5.449, -10.463], [0.016, 3.623, -7.926], [3.129, 9.085, -7.924], [1.565, 0.932, -7.951], [1.576, 6.347, -7.938], [4.693, 0.874, -7.912], [3.161, 3.63, -7.934], [0.035, 9.083, -7.924], [4.71, 6.371, -7.896], [0.005, 0.005, -7.283], [3.144, 5.443, -7.278], [4.727, 2.708, -7.29], [4.727, 8.196, -7.284], [1.59, 2.732, -7.276], [6.289, 5.447, -7.286], [3.113, 10.895, -7.268], [1.579, 8.151, -7.269], [6.292, 5.447, -5.377], [1.575, 8.166, -5.369], [0.002, 0.002, -5.376], [1.578, 2.726, -5.374], [3.145, 5.446, -5.372], [4.721, 8.18, -5.376], [3.135, 10.896, -5.37], [4.721, 2.72, -5.38], [4.719, 6.36, -4.823], [0.004, 9.082, -4.818], [4.716, 0.905, -4.821], [0.001, 3.632, -4.821], [1.573, 6.352, -4.814], [3.146, 9.08, -4.816], [1.569, 0.913, -4.813], [3.151, 3.632, -4.818], [4.718, 6.356, -2.846], [0.0, 9.08, -2.846], [4.718, 0.908, -2.846], [0.0, 3.632, -2.846], [1.573, 6.356, -2.846], [3.145, 9.08, -2.846], [1.573, 0.908, -2.846], [3.145, 3.632, -2.846], [6.291, 5.448, -2.178], [1.573, 8.172, -2.178], [0.0, 0.0, -2.178], [1.573, 2.724, -2.178], [3.145, 5.448, -2.178], [4.718, 8.172, -2.178], [3.145, 10.896, -2.178], [4.718, 2.724, -2.178], [6.291, 5.448, -0.286], [1.573, 8.172, -0.286], [0.0, 0.0, -0.286], [1.573, 2.724, -0.286], [3.145, 5.448, -0.286], [4.718, 8.172, -0.286], [3.145, 10.896, -0.286], [4.718, 2.724, -0.286], [4.718, 6.356, 0.286], [0.0, 9.08, 0.286], [4.718, 0.908, 0.286], [0.0, 3.632, 0.286], [1.573, 6.356, 0.286], [3.145, 9.08, 0.286], [1.573, 0.908, 0.286], [3.145, 3.632, 0.286], [4.718, 6.356, 2.252], [0.0, 9.08, 2.252], [4.718, 0.908, 2.252], [0.0, 3.632, 2.252], [1.573, 6.356, 2.252], [3.145, 9.08, 2.252], [1.573, 0.908, 2.252], [3.145, 3.632, 2.252], [6.291, 5.448, 2.919], [1.573, 8.172, 2.919], [0.0, 0.0, 2.919], [1.573, 2.724, 2.919], [3.145, 5.448, 2.919], [4.718, 8.172, 2.919], [3.145, 10.896, 2.919], [4.718, 2.724, 2.919], [6.3, 5.443, 4.819], [1.571, 8.17, 4.827], [-0.003, 0.006, 4.828], [1.573, 2.721, 4.82], [3.15, 5.448, 4.821], [4.722, 8.177, 4.81], [3.154, 10.899, 4.826], [4.718, 2.716, 4.827], [4.73, 6.363, 5.359], [-0.005, 9.087, 5.378], [4.72, 0.91, 5.41], [0.0, 3.625, 5.384], [1.578, 6.35, 5.375], [3.152, 9.08, 5.37], [1.578, 0.909, 5.384], [3.144, 3.629, 5.379], [4.758, 6.367, 7.314], [3.15, 9.07, 7.332], [1.582, 0.902, 7.354], [3.148, 3.626, 7.346], [6.278, 9.105, 7.354], [6.274, 3.617, 7.361], [1.586, 6.339, 7.356], [4.728, 0.912, 7.418], [1.563, 8.176, 7.922], [6.295, 5.432, 7.984], [3.202, 5.452, 7.943], [0.031, 0.012, 8.03], [1.573, 2.72, 8.025], [3.138, 10.868, 8.008], [4.713, 8.167, 8.023], [4.697, 2.74, 8.037], [1.491, 8.128, 9.793], [3.206, 5.53, 9.816], [0.072, 5.416, 9.896], [1.523, 2.752, 9.92], [3.215, 10.883, 9.903], [4.77, 8.186, 9.944], [6.27, 10.892, 9.971], [4.716, 2.696, 9.972], [1.635, 6.342, 10.27], [4.722, 0.899, 10.383], [6.302, 9.091, 10.435], [6.259, 3.621, 10.503], [3.09, 9.007, 10.471], [3.082, 3.731, 10.492], [1.655, 0.93, 10.548], [4.824, 6.371, 10.546], [2.471, 8.44, 12.417], [2.432, 4.504, 12.378], [2.192, 1.009, 12.597], [5.463, 6.45, 12.685], [5.506, 10.032, 13.197], [5.551, 2.934, 13.106], [1.601, 6.467, 13.897], [1.642, 10.029, 14.227], [1.64, 2.918, 14.194], [4.148, 8.026, 14.243], [4.127, 4.866, 14.225], [4.169, 1.067, 14.271], [0.19, 4.786, 15.433], [0.215, 8.143, 15.453], [0.301, 1.034, 15.525], [3.462, 9.998, 16.133], [3.441, 2.946, 16.141], [3.193, 6.453, 16.122], [0.968, 9.932, 17.224], [0.954, 3.033, 17.22], [0.932, 6.438, 17.406], [4.773, 1.03, 17.313], [4.779, 4.851, 17.429], [4.784, 8.064, 17.426], [2.333, 1.027, 18.366], [2.392, 4.659, 18.681], [2.382, 8.262, 18.655], [5.514, 10.101, 19.127], [5.524, 2.832, 19.147], [5.496, 6.458, 19.447], [1.618, 10.274, 20.328], [1.62, 2.654, 20.345], [1.669, 6.465, 20.514], [4.077, 1.019, 20.405], [4.12, 4.484, 20.574], [4.113, 8.441, 20.558], [0.085, 1.011, 21.665], [0.294, 4.552, 21.688], [0.29, 8.384, 21.646], [3.296, 10.202, 22.336], [3.289, 2.729, 22.352], [3.508, 6.461, 22.377], [0.934, 10.22, 23.534], [0.916, 2.679, 23.554], [1.009, 6.497, 23.461], [4.743, 1.017, 23.7], [4.797, 4.476, 23.606], [4.821, 8.455, 23.592], [2.335, 1.026, 24.936], [2.329, 4.6, 24.713], [2.426, 8.316, 24.69]]}}], "notes_on_the_results": {"notes": ["the search could add or remove atoms at the chemical potentials given, as if from a reservoir, and the interface energy includes what that gained; had the two crystals been their only source, with pure elements left over or the alloy's proportions shifted, the same cells would give 2.24 J/m², or less if those elements reacted in turn"]}, "run_times": ["structure search with the learned potential PET-MAD (210 atoms): 1,117 s on 16 vCPUs (AMD EPYC).", "r²SCAN relaxation in our DFT code (210 atoms): 588 s on 16 vCPUs (Intel Xeon).", "r²SCAN single point in our DFT code (210 atoms): 523 s on 60 vCPUs (AMD EPYC)."]}